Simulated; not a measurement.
{"formula": "SnGeSi2", "space_group": "I-42d", "property": "Seebeck coefficient against doping and temperature", "of": {"carriers": "holes"}, "method": {"name": "Boltzmann equation at a constant relaxation time, on HSE06's bands with spin–orbit coupling, as our own script fitted them to its levels and r²SCAN's", "program": "The DFT code and BoltzTraP2 26.3.1", "known_error": "In our tests on 16 doped crystals with gaps under 1 eV in r²SCAN, it missed 66 measured coefficients by 20 μV/K in the median, and nine in ten by under 70."}, "notes": ["BoltzTraP2 interpolated the bands from 372 k-points that symmetry leaves distinct, and misses further points near the edges by about 2 meV.", "Each mass is that of one parabolic band with as many holes and the same conductivity or Seebeck coefficient. Those are of the holes alone, and count the undoped crystal's own among them.", "The values without an axis are for grains of all orientations side by side.", "While one sign of carrier conducts, the coefficient depends on how the relaxation time changes with energy, and not on its length. The second set of values has scattering in proportion to the density of states, which in doped crystals missed measurements by more, nearly always falling short, and sometimes had the wrong sign.", "Doping only moves the Fermi level in the static crystal's bands, which is crude at 10²¹ per cm³. Phonon drag and polarons are left out, and whether the crystal can be so doped or so heated isn't calculated."], "caution": "Some of these results are doubtful; see the notes after them.", "structure": {"cell": {"a": 5.788, "c": 11.509}, "sites": [["Sn", "4a", 0, 0, 0], ["Ge", "4b", 0, 0, 0.5], ["Si", "8d", 0.2765, 0.25, 0.125]], "relaxed_in": "r²SCAN", "starting_structure": "a calculated one from the Alexandria database"}, "values": {"net_doping_per_cm3": [1e+18, 1e+19, 1e+20, 1e+21], "seebeck_coefficient_microvolt_per_K": {"300 K": [411, 224, 91, 32], "600 K": [528, 334, 165, 62], "900 K": [560, 404, 221, 89]}, "seebeck_coefficient_with_scattering_by_density_of_states_microvolt_per_K": {"300 K": [338, 157, 45, 17], "600 K": [445, 252, 96, 32], "900 K": [491, 316, 143, 47]}, "seebeck_coefficient_by_axis_microvolt_per_K": {"a": {"300 K": [411, 224, 91, 33], "600 K": [528, 334, 165, 63], "900 K": [555, 404, 222, 89]}, "c": {"300 K": [412, 225, 91, 31], "600 K": [528, 334, 165, 61], "900 K": [570, 403, 220, 88]}}, "conductivity_over_relaxation_time_1e18_per_ohm_m_s": {"300 K": [0.091, 0.9, 8.2, 72], "600 K": [0.084, 0.83, 8.0, 72], "900 K": [0.084, 0.8, 7.8, 71]}, "conductivity_over_relaxation_time_by_axis_1e18_per_ohm_m_s": {"a": {"300 K": [0.09, 0.89, 8.1, 72], "600 K": [0.083, 0.82, 7.9, 72], "900 K": [0.083, 0.79, 7.7, 71]}, "c": {"300 K": [0.093, 0.92, 8.4, 73], "600 K": [0.086, 0.86, 8.2, 73], "900 K": [0.085, 0.82, 7.9, 72]}}, "undoped_seebeck_coefficient_microvolt_per_K": {"600 K": -98, "900 K": -81}, "undoped_seebeck_coefficient_with_scattering_by_density_of_states_microvolt_per_K": {"600 K": 111, "900 K": 124}, "undoped_seebeck_coefficient_by_axis_microvolt_per_K": {"a": {"600 K": -188, "900 K": -131}, "c": {"600 K": 147, "900 K": 44}}, "undoped_conductivity_over_relaxation_time_1e18_per_ohm_m_s": {"600 K": 0.00051, "900 K": 0.026}, "undoped_conductivity_over_relaxation_time_by_axis_1e18_per_ohm_m_s": {"a": {"600 K": 0.00056, "900 K": 0.027}, "c": {"600 K": 0.00041, "900 K": 0.022}}, "undoped_carriers_of_each_sign_per_cm3": {"600 K": 2800000000000000.0, "900 K": 1.5e+17}, "fermi_level_below_the_valence_band_top_eV": {"300 K": [-0.05, 0.01, 0.13, 0.44], "600 K": [-0.17, -0.05, 0.11, 0.43], "900 K": [-0.32, -0.14, 0.07, 0.42]}, "conductivity_mass_in_electron_masses": {"300 K": [0.31, 0.31, 0.34, 0.39], "600 K": [0.34, 0.34, 0.35, 0.39], "900 K": [0.35, 0.35, 0.36, 0.4]}, "seebeck_mass_in_electron_masses": {"300 K": [0.53, 0.55, 0.7, 1.1], "600 K": [0.65, 0.67, 0.76, 1.1], "900 K": [0.76, 0.77, 0.83, 1.0]}, "highest_power_factor_over_relaxation_time_1e10_W_per_m_K2_s": {"300 K": 7.5, "600 K": 28, "900 K": 57}, "doping_at_that_power_factor_per_cm3": {"300 K": 6e+20, "600 K": 8e+20, "900 K": 8e+20}, "seebeck_coefficient_at_that_power_factor_microvolt_per_K": {"300 K": 41, "600 K": 71, "900 K": 98}, "with_a_coefficient_of_at_least_100_microvolt_per_K": {"highest_power_factor_over_relaxation_time_1e10_W_per_m_K2_s": {"300 K": 6.7, "600 K": 27, "900 K": 57}, "doping_at_that_power_factor_per_cm3": {"300 K": 8e+19, "600 K": 4e+20, "900 K": 8e+20}, "seebeck_coefficient_at_that_power_factor_microvolt_per_K": {"300 K": 101, "600 K": 100, "900 K": 101}}, "gap_of_these_bands_eV": 0.97}, "ground_state": {"method": "r²SCAN", "program": "dft", "energy_above_hull_meV_per_atom": 99, "magnetic_order": "none"}, "notes_on_the_results": {"notes": ["The bands are r²SCAN's, corrected by a fit to HSE06's own levels at 46 k-points. Near the edges the fit misses a point that is left out of it by about 2 meV, on average.", "The bands have a gap of 0.97 eV, against a gap of 0.67 eV in r²SCAN with spin–orbit coupling.", "Within 0.3 eV of their top, the valence bands have maxima at Γ (one valley, shared by 2 bands) and at Γ (one valley, 0.28 eV lower).", "The undoped crystal's own electrons and holes change the coefficient by 10 μV/K or more up to 10¹⁸ per cm³ at 900 K, and the second set's often at heavier doping and lower temperature too. Those values hang on the gap, and on giving electrons and holes the same relaxation time.", "The undoped values hang on the gap, and the coefficient above all on the assumption that electrons and holes have the same relaxation time. At 600 and 900 K the two sets disagree even in its sign, so the bands alone don't settle it. At 600 K they hold only for a perfect crystal, since a real one's defects can outnumber so few carriers. At 300 K the gap is too wide for the sums to give them.", "The highest power factor is sought among the dopings of 10¹⁷ to 10²¹ per cm³ that give the coefficient the carriers' own sign, and leave the Fermi level within 0.5 eV of the gap. At 300, 600 and 900 K its coefficient is under 100 μV/K in size, so the carriers' own conduction of heat would leave a poor thermoelectric.", "The remaining notes are on the crystal's structure and ground state.", "At its size, the gap in r²SCAN is typically 20 to 40% too narrow, by our tests, and can be under half the real one."]}, "run_times": {"this_property": ["r²SCAN+SOC single point with band energies, 7 runs (8 atoms, 5×5×5 k-mesh): from 5 s (bands at 8 k-points) to 37 s (bands at 125 k-points) on 16 vCPUs, summing to 2.0 min.", "Gaussian-process model of a hybrid's correction to the bands, 3 runs: 2 s each on 4 vCPUs (Intel Xeon), summing to 6 s.", "HSE06+SOC single point with band energies, 2 runs (8 atoms, 32 k-points, light settings): 56 s (bands at 17 k-points) and 1.7 min (bands at 21 k-points) on 16 vCPUs (Intel Xeon).", "BoltzTraP2, band interpolation and Boltzmann transport (8 atoms, 18 bands, 372 irreducible k-points): 12 s on 4 vCPUs (Intel Xeon).", "BoltzTraP2, band interpolation and search for valleys (8 atoms, 18 bands, 372 irreducible k-points): 14 s on 4 vCPUs (Intel Xeon).", "Together these used 77 vCPU-minutes."]}}